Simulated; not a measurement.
{"formula": "K2AcBiTe4", "space_group": "P2/m", "property": "spin–orbit splittings at the band edges", "method": {"name": "r²SCAN with spin–orbit coupling", "program": "dft", "known_error": "In our tests on 11 semiconductors with no atom heavier than tellurium, r²SCAN's split-off energies were typically 5% under the measured ones (in Carrier and Wei, arXiv:cond-mat/0403409), while its gaps are usually too narrow, and its spin splittings have had only one test against measurement (Sakano et al., arXiv:1205.3005)."}, "notes": ["The bands, and so the gap, were made self-consistent with spin–orbit coupling, with no atom moved.", "The crystal has an inversion, which with time reversal keeps every level twofold, so no band's spins are split.", "Coordinates of k are in the reciprocal axes of the conventional cell.", "The remaining notes are on the crystal's structure and ground state.", "Without spin–orbit coupling, the gap in r²SCAN+rVV10 of a compound of Pb, Bi or Po can be far wider than the real one, as it is in PbTe and Bi₂Te₃.", "With spin–orbit coupling a gap in r²SCAN+rVV10 is usually too narrow, so it needn't be nearer the real one than the gap without."], "caution": "Some of these results are doubtful; see the notes after them.", "structure": {"cell": {"a": 8.109, "b": 4.684, "c": 8.584, "beta": 108.4}, "sites": [["K", "1a", 0, 0, 0], ["K", "1e", 0.5, 0.5, 0], ["Bi", "1f", 0, 0.5, 0.5], ["Ac", "1g", 0.5, 0, 0.5], ["Te", "2m", 0.2271, 0, 0.7181], ["Te", "2n", 0.2461, 0.5, 0.2747]], "relaxed_in": "r²SCAN+rVV10", "starting_structure": "a calculated one from the Alexandria database"}, "values": {"r²SCAN_gap_without_the_coupling_eV": 1.74, "r²SCAN_gap_with_the_coupling_eV": 1.07, "valence_top_at": "Γ", "conduction_bottom_at": "zone-boundary point k = (0.5, 0, 0)", "valence_spin_splitting_meV": 0, "valence_spin_splitting_coefficient_α_eV_Å": 0, "conduction_spin_splitting_meV": 0, "conduction_spin_splitting_coefficient_α_eV_Å": 0}, "ground_state": {"method": "r²SCAN+rVV10", "program": "dft", "energy_above_hull_meV_per_atom": 19, "magnetic_order": "none"}, "notes_on_the_results": {"notes": ["Without the coupling, the valence edge at Γ has three levels within 248 meV. With it, the second pair of levels there lies 184 meV lower than the first, and the third 581 meV lower. The closest fit to one threefold level has a split-off energy of 446 meV. That doesn't count as a value, since without the coupling another level lies only 230 meV beyond them, and may be among those pairs.", "Without the coupling, the conduction edge isn't a threefold level that lies clear of the other bands, so it gets no split-off energy."]}, "run_times": {"this_property": ["r²SCAN single point, 2 runs (8 atoms): 12 s (32 k-points) and 28 s (120 k-points) on 4 vCPUs (Intel Xeon).", "r²SCAN single point with band energies (8 atoms, 32 k-points, bands at 89 k-points): 17 s on 16 vCPUs (Intel Xeon).", "r²SCAN single point with band energies (8 atoms, 32 k-points, bands at 37 k-points): 23 s on 4 vCPUs (Intel Xeon).", "r²SCAN+SOC single point with band energies (8 atoms, 32 k-points, with a search for the band edges over many further k-points): 4.8 min on 16 vCPUs (Intel Xeon).", "Together these used 85 vCPU-minutes."]}}